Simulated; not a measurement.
{"film": "amorphous Ga–Zn oxide (Ga:Zn = 2:1)", "defect": "one added F", "series": "Added F atoms in amorphous Ga–Zn oxide (Ga:Zn = 2:1), from site to site", "method": "Plane-wave PAW DFT in our DFT code, at the one k-point (¼, ¼, ¼) and at the film's own fixed lattice. r²SCAN found the structures, with the middle of a smooth cutoff at 330 eV in the searches and then at 540 eV. HSE06, DD-PBE0 and HISS are single points at those structures, at 510 eV. DD-PBE0 has 1/ε∞ = 0.313 of exact exchange, by the film's calculated ε∞, and HISS is a double range-separated hybrid. An even number of electrons was relaxed without spin, and then tested for a lower magnetic state in r²SCAN, but not in the hybrids. \"HSE06, relaxed\" is no single point, but has each structure converged again in HSE06. At each charge DFT relaxed starting structures about the site. Where a first round of those gave a form of the wanted sort, with an even number of electrons, a learned potential proposed more. The lowest form of that sort was taken, which needn't be the lowest in the cell. Where hops were searched, it then settled, step by step, into any lower minimum that it reaches with its charge kept, either over less than 0.2 eV or, if that minimum is no hop away, by a way no higher than its lowest hop. The film wasn't annealed about it. Only the ion F⁻ was searched, between the film's atoms or in the place of an O that it pushes out. The first starts lay within about 3.5 Å of the chosen O, and were followed wherever they relaxed to. A formation energy has the Fermi level at the same method's conduction edge, counts F from ½F₂ at rest, and has Kumagai and Oba's correction for a charge's images. The edges are from a 2×2×2 mesh through Γ. Electrons that spread over more than a quarter of the atoms are the band's, and give no value. Atoms' charges and spins, lengths and harmonic wavenumbers are r²SCAN's, the last with all but the defect's own atoms held. A free energy adds the ideal gases, those atoms' modes and an O₂'s spin states, less the chosen O's three modes for each O of the film that those atoms include or replace, and no other change in the film's vibrations or edges. To see whether the glass itself had relaxed, each of r²SCAN's forms was undone and relaxed, which can miss a gain. A form one hop away wasn't, and may include one. It's the end of a hop that was recorded, and others may end lower. In, Ga and Zn count as bonded to O, F or N within 2.65, 2.35 and 2.5 Å, and to Cl within 0.35 more. Two anions are bonded within 2.1 Å, or 2.3 with Cl. A metal's count of O leaves out an added O₂. Its bond to O is broken or made if it passes that length by 0.15 Å on both sides. Coordinates are in Å from the middle of the defect's anions, or from the O that has most of a lone hole, as are a form's distances to the chosen site and to other forms. The film's change leaves out any atom that is added or taken out, with its bonds.", "film's_making": "The film is modelled by 8 cubic, periodic and stoichiometric cells of 168 atoms, with no surface and no hydrogen of their own. A learned potential cooled each from a melt, at 10 K/ps from 1,900 to 700 K, at no pressure. r²SCAN relaxed the cells to zero pressure, though a cube keeps a shear stress of about 1 GPa, and aged them: it put a vacancy (neutral, and +2) or a proton at each O, or a hydride beside each metal atom, relaxed, undid that and relaxed again, and kept any form that was over 0.04 eV lower with no O–O or metal–metal bond. A wider search can still find lower ones. A sputtered or ALD film isn't made so, and its structure may differ.", "known_errors": "At 30 sites of ten such defects in three compositions, r²SCAN's search was repeated with up to twice the starts and other random shakes. Of their 55 forms, 51 kept their energy within 0.05 eV. The other four differed by 0.3 to 0.5 eV (20 to 35% of r²SCAN's mean gap), two each way, so a search can miss a lower form. In cells four times as large, relaxed again in r²SCAN at the lower cutoff and with no new search, 55 formation energies moved by 0.13 eV, and 39 levels by 0.12 (root mean squares; both about 9% of that gap). Those of charged added O, of two holes and of two trapped electrons moved by up to 0.5. At the same structures, 16 r²SCAN levels differed in VASP by 0.04 eV, and 47 formation energies by 0.08 (root mean squares; 3 and 6% of that gap).", "lab_check": "No energy or level of this defect in an amorphous film was compared with a measurement, so those and their trends with composition are unchecked. In crystals, the enthalpies of making ZnF₂ and GaF₃ from their metals' oxides and F₂, with O₂ given off, were compared with measured ones, at 298 K and with r²SCAN's harmonic modes. HSE06's were 2.5% off (0.05 eV for each F; a root mean square), within our bar of 0.2 eV, r²SCAN's and DD-PBE0's 3%, and HISS's 6%. HSE06's gap of amorphous InGaZnO₄ is 21% under measured ones, and DD-PBE0's and HISS's are 8 to 9% over.", "cell": {"atoms": "Ga48 Zn24 O96", "side_Å": 12.94, "film's_density_g/cm³": 5.08}, "site": "cell 8, site 138, an O that was chosen at random, apart from its cell's others, though its defect then led to a lower form of the cell", "cell's_gap_eV": {"r²SCAN": 1.85, "HSE06": 3.09, "DD-PBE0": 4.43, "HISS": 4.01, "HSE06, relaxed": 3.12}, "calculated_static_permittivity_in_the_correction": 10.4, "charges": [{"charge": "−1", "starting_structures": "45", "it_is": "a fluoride ion", "its_anions": [{"atom": "F", "its_metals_(and_how_many_O_each_has)": "Zn at 1.97 Å (3 O), Zn at 2.03 Å (3 O), Zn at 2.48 Å (4 O)", "Bader_charge_e": -0.81}], "from_the_chosen_site_Å": 3.37, "film's_change": {"furthest_move": "O by 0.53 Å", "move_over_0.5_Å": "2 O", "bonds_broken": "2 Zn–O"}, "atoms_within_3.5_Å_xyz": "F 0.00 0.00 0.00; Zn 0.25 -0.21 -1.94; Zn 1.42 -0.28 1.42; Zn -2.30 0.01 0.91; O 0.98 1.53 1.79; O -1.82 -1.82 0.55; Ga 0.88 2.67 0.36; O -0.10 1.60 -2.44; O -2.75 0.95 -0.83; O 1.87 -1.08 -2.12; O 2.18 2.13 -0.93; Ga -1.67 2.19 -1.63; O -1.28 -1.25 -2.65; O -0.83 3.09 -0.19; Ga -1.93 -2.26 -1.24; O 2.94 -1.33 0.71; O -1.90 0.91 2.59; Zn -0.80 -2.55 2.01; O 1.12 -1.84 2.58", "its_own_atoms'_wavenumbers_cm⁻¹": [415, 251, 178], "formation_energy_eV": {"r²SCAN": -3.61, "HSE06": -3.65, "DD-PBE0": -4.28, "HISS": -4.25, "HSE06, relaxed": -3.67}, "of_which_the_images'_correction_in_r²SCAN_eV": 0.12, "to_add_for_a_free_energy_eV": {"against": "1 bar of F₂", "100 °C": 0.32}}], "notes": ["Adding this defect and undoing it lowered the cell by 0.25 eV in r²SCAN, so the search began again from the lower cell, in which the chosen O may have moved, and all values are counted from that."], "note_on_the_runs": "A run of rough relaxations has up to four, with the time of all and the steps of the longest.", "run_times": ["rough r²SCAN relaxations of a search, in our DFT code, 28 runs (168 to 169 atoms): 59 to 1,989 s each on 4 vCPUs (AMD EPYC, Intel Xeon).", "relaxations with a learned potential, and not DFT, 2 runs (169 atoms): 3 to 5 s each on one shared H100.", "r²SCAN relaxation and single point, in our DFT code, 3 runs (168 to 169 atoms): 240 to 499 s each on 8 vCPUs (AMD EPYC, Intel Xeon).", "single points in HSE06, DD-PBE0, HISS, with the search for lower states, in our DFT code, 2 runs (168 to 169 atoms): 40 to 59 s each on one H100.", "HSE06 relaxation and single point, in our DFT code, 2 runs (168 to 169 atoms): 22 to 23 s each on one H100.", "r²SCAN force constants by finite differences, in our DFT code, 2 runs (168 to 169 atoms): 271 to 391 s each on 8 vCPUs (AMD EPYC, Intel Xeon).", "the molecule F₂ in each method, with its modes, in our DFT code (2 atoms): 292 s on 8 vCPUs (AMD EPYC).", "single points in r²SCAN, HSE06, DD-PBE0, HISS, with the search for lower states, in our DFT code (168 atoms): 153 s on one H100.", "single points in HSE06, with the search for lower states, in our DFT code (168 atoms): 38 s on one H100."]}